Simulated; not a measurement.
{"formula": "Rb2KZnCl5", "space_group": "I4/mcm", "property": "relaxed structure and formation energy", "method": {"name": "r²SCAN+rVV10", "program": "dft"}, "notes": ["A learned potential took the relaxation's first steps, and DFT finished it. No distortion of lower symmetry was looked for, except any that an order of spins or orbitals brings, so the crystal may be unstable against one.", "The hull is built from a list of measured and predicted phases of these elements, in the same method. Most of those were relaxed by a learned potential and then loosely by DFT, which in a few left the potential's cell as it was.", "A label such as Cl1 counts that element's sites, in the structure's order.", "The formation energy is relative to bcc Rb, bcc K, hcp Zn and Cl₂ molecules.", "Our list of phases has no other structure of this formula, so none was compared.", "The gap of a halide in r²SCAN+rVV10 is typically 25 to 35% too narrow, by our tests."], "values": {"formation_energy_eV_per_atom": -2.041, "energy_above_hull_meV_per_atom": 20, "cohesive_energy_eV_per_atom": 3.24, "band_gap_eV": 4.95, "gap_is_direct": false, "least_direct_gap_eV": 4.97, "density_g_per_cm3": 2.91, "volume_Å3_per_atom": 28.67, "magnetic_order": "none", "dimensions_of_bonding": 3, "is_polar": false, "nearest_neighbours_Å": {"Zn–Cl": 2.25, "Rb–Cl": 3.19, "K–Cl": 3.51}, "neighbours": {"Rb": "8 Cl (2 at 3.19, 2 at 3.23 and 4 at 3.41 Å)", "K": "10 Cl (2 at 3.51 and 8 at 3.54 Å)", "Zn": "4 Cl at 2.25 Å [ZnCl₄ tetrahedron]", "Cl1": "4 Rb at 3.23 Å and 2 K at 3.51 Å", "Cl2": "1 Zn at 2.25 Å, 3 Rb (1 at 3.19 and 2 at 3.41 Å) and 2 K at 3.54 Å"}, "shortest_distances_of_other_pairs_Å": {"Rb–Rb": 3.82, "Rb–Zn": 3.99}, "lowest_mixture_of_other_formulas": [{"formula": "Rb3ZnCl5", "space_group": "I4/mcm", "share_of_atoms": 0.5, "formation_energy_eV_per_atom": -2.065, "structure_is_by_analogy": true}, {"formula": "RbK2ZnCl5", "space_group": "I4/mcm", "share_of_atoms": 0.5, "formation_energy_eV_per_atom": -2.058, "structure_is_from": "Alexandria"}], "energy_above_that_mixture_meV_per_atom": 20}, "structure": {"cell": {"a": 8.577, "c": 14.032}, "sites": [["Rb", "8h", 0.1575, 0.6575, 0], ["K", "4a", 0, 0, 0.25], ["Zn", "4b", 0, 0.5, 0.25], ["Cl", "4c", 0, 0, 0], ["Cl", "16l", 0.149, 0.649, 0.3457]], "relaxed_in": "r²SCAN+rVV10", "before_relaxation": {"source": "a calculated one from the Alexandria database", "space_group": "I4/mcm", "cell": {"a": 8.946, "c": 14.292}, "sites": [["Rb", "8h", 0.1648, 0.6648, 0], ["K", "4a", 0, 0, 0.25], ["Zn", "4b", 0, 0.5, 0.25], ["Cl", "4c", 0, 0, 0], ["Cl", "16l", 0.1439, 0.6439, 0.3459]]}}, "notes_on_the_results": {"notes": ["No moments survive from a start with parallel spins.", "The band gap is indirect, from the zone-boundary point k = (0.5, 0.5, 0) to Γ. The least direct gap lies at Γ. Here k is in the reciprocal axes of the conventional cell."], "on_the_method": {"known_error": "On compounds with a large volume per atom in our tests, it missed measured formation enthalpies by 0.06 eV per atom and volumes by 1.7% on average. Its competing phases and elements may have used any of our builds. Put on one zero, their energies agreed within 0.13 meV per atom in nine of ten, but about one magnetic run in fifty ended in another state."}}, "run_times": {"relaxation_and_ground_state": ["The learned potential PET-MAD, first guess at the structure, which DFT may not use (18 atoms): 15 s on 4 vCPUs (AMD EPYC).", "r²SCAN+rVV10 single point (18 atoms, 16 k-points, spin-polarised): 34 s on 4 vCPUs (Intel Xeon).", "r²SCAN+rVV10 relaxation (18 atoms, 16 k-points, 6 steps): 47 s on 4 vCPUs (Intel Xeon).", "r²SCAN+rVV10 relaxation (18 atoms, 75 k-points, 2 steps): 6 s on 16 vCPUs (Intel Xeon).", "r²SCAN+rVV10 single point with band energies, 2 runs (18 atoms, 16 k-points): 11 s (bands at 38 k-points) and 11 s (bands at 26 k-points) on 16 vCPUs (Intel Xeon).", "r²SCAN+rVV10 single point with band energies (18 atoms, 16 k-points, bands at 10 k-points): 12 s on 4 vCPUs (Intel Xeon).", "Together these used 15 vCPU-minutes."]}}